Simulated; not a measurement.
{"formula": "Pd8In2As", "space_group": "Immm", "property": "plasma frequency and Fermi velocity", "method": {"name": "r²SCAN", "program": "The DFT code and BoltzTraP2 26.3.1", "known_error": "In our tests on 28 metals, its plasma frequencies missed the measured ones by 13% in the median and were mostly too high, most of all in the magnets Fe and FeSn, at 1.7 and 2.6 times the measured."}, "notes": ["BoltzTraP2 interpolated the bands from 1331 irreducible k-points. The sums over the Fermi surface are at 300 K, without spin–orbit coupling. The plasma frequency is Drude's, unscreened. All electrons are taken to have one mean free path λ, which isn't calculated. Correlations that make electrons heavier are left out."], "structure": {"cell": {"a": 4.551, "b": 5.748, "c": 13.666}, "sites": [["Pd", "4g", 0, 0.2478, 0], ["Pd", "4i", 0, 0, 0.1847], ["Pd", "8l", 0, 0.242, 0.3627], ["In", "4j", 0.5, 0, 0.3165], ["As", "2b", 0, 0.5, 0.5]], "relaxed_in": "r²SCAN", "starting_structure": "a calculated one from the Alexandria database"}, "values": {"plasma_frequency_eV": 4.51, "rms_fermi_velocity_1e5_m_per_s": 5.6, "resistivity_times_mean_free_path_1e-16_ohm_m2": 14.4, "lowest_plasma_frequency_eV": 3.71, "highest_plasma_frequency_eV": 5.17, "resistivity_times_mean_free_path_along_best_axis_1e-16_ohm_m2": 10.4, "resistivity_times_mean_free_path_along_worst_axis_1e-16_ohm_m2": 22.1}, "ground_state": {"method": "r²SCAN", "program": "dft", "energy_above_hull_meV_per_atom": 70, "magnetic_order": "none"}, "notes_on_the_results": {"notes": ["The plasma frequency is 5.17 eV along a, 4.52 along c and 3.71 along b, with a root mean square of 4.51. On their own k-mesh, these sums have 0.40 states per eV and atom at the Fermi level.", "The resistivity times λ is 10.4 × 10⁻¹⁶ Ω m² along a, 14.8 along c and 22.1 along b, with a harmonic mean of 14.4.", "The remaining notes are on the crystal's structure and ground state.", "Another structure of this formula, one built by analogy with a form of Pt₈In₂As, in space group P4/mmm, lies 64 meV per atom below the crystal."]}, "run_times": {"this_property": ["r²SCAN single point with band energies, 8 runs (11 atoms, 240 k-points): from 11 s (bands at 79 k-points) to 94 s (bands at 665 k-points) on 16 vCPUs (Intel Xeon), summing to 5.9 min.", "BoltzTraP2, band interpolation and Boltzmann transport, 4 runs (11 atoms, 6 bands): from 7 s (484 irreducible k-points) to 14 s (1,331 irreducible k-points) on 4 vCPUs (AMD EPYC), summing to 37 s.", "Together these used 97 vCPU-minutes."]}}